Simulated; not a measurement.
{"material": "amorphous SiO₂/largely crystalline HfO₂ with an oxide layer of 75% Tb and 25% Mg", "family": "dipole layers between amorphous silica and largely crystalline hafnia", "design": {"dopant": "Tb", "codopant": "Mg", "share": 25}, "added_cations_1e14_per_cm2": {"Mg": 1.81, "Tb": 5.44}, "method": "Learned potentials made this structure. NEP89 quenched the two films, and PET-MAD relaxed them, and then, with every mass set to 25 u, melted the middle of the stack at 5000 K, held it at 3200 K for 4.5 ps, cooled it to 1400 K in 9 ps and then to 100 K, and relaxed it. r²SCAN in our DFT code at 500 eV (PAW, Γ point, dipole correction) then relaxed it for up to 12 steps, towards 0.12 eV/Å. Atoms tagged 0 stayed where the potentials put them, and those tagged 2 moved as one body. The undoped stacks' and crystalline oxides' values were calculated beforehand in our DFT code, with the same PAW files. A threshold shift is the vacuum step of a blank, which is the same stack with a layer of HfO₂, less this stack's. The learned potential is poor for open 4f shells, so it melted Y in place of Tb, and only the DFT relaxation tells the two apart. There Tb is trivalent, with its 4f electrons held in the core, so their levels are left out of the gap.", "check_against_measurements": "This method missed its check: for six elements, differences between mean shifts were 0.32 V off, where 0.25 was allowed and predicting no change gives 0.44. That supports a large change's direction, and not its size. The other quantities are unchecked. No measured shift was compared for Tb.", "limits": "There is no silicon channel, gate metal or fixed charge, and the layer was put at the interface by hand. The potentials have no explicit long-range electrostatics. PET-MAD's energies favour large dipoles more than r²SCAN's do, so it probably exaggerates differences between layers. The slab's free faces can set its gap. The melt's height is fixed by an assumed volume for each oxide, which the added thickness mostly repeats.", "note": "This is one small glass. Its step scatters from glass to glass by 0.6 to 1.2 V, depending on the layer, so only the mean of many is a prediction. A state's shares are as our DFT code divides it among the atoms, and another division would give other shares.", "caution": "Some of these results are doubtful; see the notes after them.", "zero_of_the_shifts": "The blank only adds HfO₂ to HfO₂, which should shift nothing, yet its vacuum step lies 0.26 ± 0.05 V from that of the stack with no layer, for an unknown cause. So the zero of these shifts is unsure by about that much, and those from the blank were mostly more negative than the measured ones.", "threshold_shift_of_all_cells_V": {"mean": -0.389, "standard_error": 0.071, "cells": 128, "mean_from_the_stack_with_no_layer": -0.124}, "r2SCAN": {"vacuum_step_hafnia_less_silica_eV": -0.942, "slab_gap_eV": 4.267, "highest_filled_state_shares": {"O": 0.95, "Si": 0.0, "Hf": 0.05, "Tb": 0.0, "Mg": 0.0}, "lowest_empty_state_shares": {"O": 0.41, "Si": 0.0, "Hf": 0.54, "Tb": 0.04, "Mg": 0.0}, "threshold_shift_V": -0.287, "largest_force_left_eV_per_angstrom": 0.981, "dopants": {"Mg": {"effective_coordination_number": 4.42, "oxygen_bond_angstrom": 2.044, "share_of_its_oxygens_on_Si": 0.67, "share_of_its_oxygens_on_Hf": 0.44}, "Tb": {"effective_coordination_number": 5.31, "oxygen_bond_angstrom": 2.288, "share_of_its_oxygens_on_Si": 0.33, "share_of_its_oxygens_on_Hf": 0.67}}, "Si_O_Si_bridges": 43, "oxygens_on_one_Si": 10, "O_O_bonds": 0}, "structure_from_the_learned_potentials": {"cell_angstrom": [10.5, 10.5, 29.0], "elements": "O Si O O Si Si O O O O O Si O Si O Si O O Si O O O O Si Si O Si O Si O Si O O O Si Si O O Si O O O Si O Si O Si Si Si O O O Si Si O O O Si O O O O O O O Si O O O O O O O O O Hf Hf O O O O O O O O Hf O O O O O O O Hf O O O O O O Hf Hf O O O O Hf O Hf Hf O O O Hf Hf O O O O Hf O O O Hf O Hf O O O Hf Hf Hf O Hf O Hf O Hf Hf Hf Hf O O Hf O O O O O O O Tb O Tb Tb Mg Mg O Tb O O Tb Tb", "tags": "1000001100100110001011011011110010101011100100010011000011100010000010102122111222221221122212122111122111111221111212211121222222222211112211111111111111111111111", "positions_angstrom": [[8.231, 9.404, 9.589], [5.124, 1.172, 6.224], [5.323, 3.706, 8.562], [8.865, 1.651, 5.927], [7.66, 2.62, 6.446], [10.136, 1.412, 6.897], [7.172, 4.561, 12.002], [3.971, 0.502, 10.374], [8.237, 4.099, 6.194], [4.528, 6.225, 8.568], [5.23, 1.53, 12.642], [8.641, 9.618, 8.054], [7.549, 8.554, 5.203], [3.915, 7.574, 14.304], [1.595, 6.839, 18.669], [0.167, 6.698, 8.588], [8.772, 8.165, 7.352], [3.753, 8.69, 9.029], [2.995, 10.083, 9.452], [9.89, 0.076, 7.776], [8.894, 3.345, 10.228], [2.213, 3.612, 12.333], [0.75, 8.021, 7.792], [9.408, 8.714, 12.686], [0.631, 0.156, 11.266], [2.434, 0.303, 8.088], [7.175, 8.855, 10.669], [7.928, 8.135, 11.97], [2.072, 4.344, 10.907], [3.423, 4.385, 10.026], [5.025, 7.752, 8.613], [9.002, 6.321, 5.384], [6.193, 1.84, 10.277], [10.246, 2.674, 7.926], [8.656, 3.955, 11.728], [6.013, 2.256, 8.759], [1.15, 0.652, 12.73], [3.163, 4.462, 7.165], [10.247, 2.722, 9.574], [1.654, 5.882, 11.244], [6.221, 9.968, 11.306], [3.552, 1.296, 5.844], [1.809, 5.321, 6.863], [5.451, 7.923, 13.926], [9.44, 5.14, 6.412], [1.423, 5.681, 8.416], [2.34, 0.419, 6.478], [0.147, 6.374, 11.482], [8.935, 7.883, 5.744], [7.305, 10.165, 7.33], [1.732, 9.788, 10.422], [9.65, 9.343, 14.11], [4.047, 4.688, 8.557], [1.264, 8.144, 6.243], [5.156, 1.198, 7.862], [0.493, 4.634, 6.142], [6.146, 7.783, 9.895], [5.327, 0.824, 11.225], [0.098, 1.321, 10.275], [9.471, 5.82, 7.89], [0.996, 1.225, 6.073], [10.416, 8.448, 5.339], [10.471, 7.465, 12.625], [2.024, 6.709, 5.996], [6.22, 2.295, 5.734], [6.49, 9.203, 6.282], [7.465, 2.416, 8.05], [5.609, 8.139, 7.137], [10.167, 7.021, 10.066], [2.268, 9.375, 5.956], [0.951, 3.676, 9.991], [5.518, 10.246, 5.547], [4.323, 5.002, 23.747], [0.196, 8.62, 20.134], [6.808, 10.251, 21.98], [8.283, 3.251, 23.367], [10.079, 6.691, 19.439], [2.221, 9.574, 17.476], [6.855, 5.744, 17.47], [1.558, 3.248, 21.981], [4.325, 8.5, 23.744], [6.805, 3.252, 21.984], [9.53, 3.26, 21.779], [4.326, 1.501, 23.744], [4.267, 6.891, 18.211], [5.693, 5.002, 22.274], [4.283, 10.253, 21.787], [1.471, 3.07, 17.593], [8.321, 1.105, 16.341], [1.558, 6.748, 21.983], [1.883, 1.496, 23.794], [9.578, 1.503, 23.733], [4.221, 3.278, 17.558], [0.444, 4.998, 22.266], [0.658, 1.383, 20.219], [7.137, 8.502, 23.795], [1.882, 4.996, 23.796], [2.937, 1.133, 19.082], [5.798, 8.341, 20.137], [5.4, 1.627, 20.203], [1.133, 3.223, 19.572], [0.447, 8.497, 22.264], [4.279, 6.753, 21.789], [5.455, 5.207, 20.086], [8.379, 7.99, 19.126], [2.877, 4.433, 19.733], [0.829, 4.66, 16.409], [1.267, 6.553, 16.02], [1.614, 10.064, 19.363], [0.448, 1.497, 22.263], [7.138, 1.5, 23.794], [4.983, 0.44, 17.248], [7.28, 0.209, 18.84], [8.858, 9.887, 19.609], [4.687, 3.36, 19.525], [1.883, 8.499, 23.795], [2.048, 3.936, 14.986], [6.807, 6.751, 21.985], [1.56, 10.248, 21.978], [3.252, 6.63, 19.85], [1.06, 1.057, 15.55], [3.962, 6.587, 15.658], [9.576, 5.003, 23.74], [8.299, 4.353, 18.249], [9.578, 8.5, 23.735], [8.284, 6.749, 23.368], [4.278, 3.256, 21.789], [9.53, 6.752, 21.779], [7.136, 5.001, 23.797], [3.028, 3.247, 23.373], [8.284, 10.249, 23.365], [5.695, 1.5, 22.273], [9.534, 10.252, 21.779], [3.03, 10.247, 23.37], [9.635, 2.865, 18.502], [10.072, 1.616, 16.895], [0.326, 4.956, 20.194], [6.606, 6.74, 19.239], [3.03, 6.747, 23.373], [5.696, 8.501, 22.272], [6.629, 1.543, 17.262], [8.194, 5.53, 19.776], [9.854, 5.585, 17.699], [2.611, 7.632, 16.889], [6.677, 3.162, 18.48], [9.975, 3.396, 15.674], [3.007, 8.718, 19.958], [3.548, 6.598, 13.034], [10.211, 10.479, 18.271], [8.899, 2.844, 12.898], [2.805, 8.672, 14.85], [5.233, 4.787, 16.286], [9.776, 5.105, 11.961], [5.772, 6.327, 12.554], [0.631, 2.597, 13.761], [3.17, 4.771, 13.648], [1.064, 9.85, 14.396], [6.308, 2.871, 15.717], [3.04, 1.429, 16.926], [5.205, 4.662, 13.952], [9.841, 9.739, 11.516], [6.567, 2.913, 13.57], [4.86, 10.198, 19.43]]}, "structure_after_r2SCAN": {"cell_angstrom": [10.5, 10.5, 29.0], "elements": "O Si O O Si Si O O O O O Si O Si O Si O O Si O O O O Si Si O Si O Si O Si O O O Si Si O O Si O O O Si O Si O Si Si Si O O O Si Si O O O Si O O O O O O O Si O O O O O O O O O Hf Hf O O O O O O O O Hf O O O O O O O Hf O O O O O O Hf Hf O O O O Hf O Hf Hf O O O Hf Hf O O O O Hf O O O Hf O Hf O O O Hf Hf Hf O Hf O Hf O Hf Hf Hf Hf O O Hf O O O O O O O Tb O Tb Tb Mg Mg O Tb O O Tb Tb", "tags": "1000001100100110001011011011110010101011100100010011000011100010000010102122111222221221122212122111122111111221111212211121222222222211112211111111111111111111111", "positions_angstrom": [[8.205, 9.427, 9.584], [5.124, 1.172, 6.224], [5.323, 3.706, 8.562], [8.865, 1.651, 5.927], [7.66, 2.62, 6.446], [10.136, 1.412, 6.897], [7.183, 4.576, 11.982], [3.956, 0.507, 10.41], [8.237, 4.099, 6.194], [4.528, 6.225, 8.568], [5.262, 1.55, 12.695], [8.641, 9.618, 8.054], [7.549, 8.554, 5.203], [3.697, 7.62, 13.902], [1.119, 6.69, 18.185], [0.167, 6.698, 8.588], [8.772, 8.165, 7.352], [3.753, 8.69, 9.029], [3.007, 10.088, 9.451], [9.89, 0.076, 7.776], [8.87, 3.409, 10.107], [2.25, 3.643, 12.306], [0.75, 8.021, 7.792], [9.327, 8.616, 12.64], [0.558, 0.083, 11.168], [2.434, 0.303, 8.088], [7.136, 8.872, 10.645], [7.842, 8.097, 11.93], [2.071, 4.326, 10.872], [3.418, 4.383, 10.005], [5.025, 7.752, 8.613], [9.002, 6.321, 5.384], [6.174, 1.859, 10.285], [10.246, 2.674, 7.926], [8.6, 3.885, 11.638], [6.013, 2.256, 8.759], [1.075, 0.632, 12.592], [3.163, 4.462, 7.165], [10.216, 2.689, 9.556], [1.578, 5.848, 11.168], [6.197, 9.985, 11.29], [3.552, 1.296, 5.844], [1.809, 5.321, 6.863], [5.283, 7.941, 13.838], [9.44, 5.14, 6.412], [1.423, 5.681, 8.416], [2.34, 0.419, 6.478], [0.067, 6.267, 11.467], [8.935, 7.883, 5.744], [7.305, 10.165, 7.33], [1.7, 9.774, 10.342], [9.516, 9.314, 14.033], [4.047, 4.688, 8.557], [1.264, 8.144, 6.243], [5.156, 1.198, 7.862], [0.493, 4.634, 6.142], [6.134, 7.791, 9.871], [5.319, 0.855, 11.262], [-0.093, 1.25, 10.242], [9.471, 5.82, 7.89], [0.996, 1.225, 6.073], [10.416, 8.448, 5.339], [10.286, 7.292, 12.646], [2.024, 6.709, 5.996], [6.22, 2.295, 5.734], [6.49, 9.203, 6.282], [7.465, 2.416, 8.05], [5.609, 8.139, 7.137], [10.087, 6.943, 10.062], [2.268, 9.375, 5.956], [0.991, 3.534, 10.0], [5.518, 10.246, 5.547], [3.795, 4.939, 23.33], [-0.242, 8.58, 19.692], [6.279, 10.188, 21.563], [7.754, 3.188, 22.95], [9.615, 6.612, 18.994], [1.653, 9.433, 16.881], [6.446, 5.946, 17.218], [1.029, 3.185, 21.564], [3.797, 8.437, 23.327], [6.276, 3.189, 21.567], [9.002, 3.196, 21.362], [3.797, 1.438, 23.327], [3.696, 6.681, 17.617], [5.164, 4.939, 21.857], [3.754, 10.19, 21.37], [0.989, 3.035, 17.293], [7.824, 1.115, 15.858], [1.029, 6.685, 21.566], [1.355, 1.433, 23.377], [9.049, 1.44, 23.316], [3.887, 3.341, 17.198], [-0.084, 4.935, 21.849], [0.09, 1.28, 19.778], [6.609, 8.439, 23.378], [1.354, 4.932, 23.379], [2.424, 1.021, 18.558], [5.249, 8.272, 19.726], [4.86, 1.528, 19.797], [0.61, 3.148, 19.217], [-0.081, 8.434, 21.847], [3.751, 6.69, 21.372], [4.916, 5.232, 19.696], [7.942, 8.003, 18.82], [2.396, 4.365, 19.336], [0.42, 4.653, 16.088], [0.782, 6.493, 15.489], [1.145, 9.967, 18.758], [-0.081, 1.434, 21.846], [6.61, 1.437, 23.377], [4.628, 0.635, 16.822], [6.895, 0.232, 18.502], [8.496, 9.89, 19.233], [4.266, 3.328, 19.183], [1.355, 8.436, 23.378], [1.941, 3.852, 14.928], [6.278, 6.688, 21.568], [1.032, 10.185, 21.561], [2.821, 6.5, 19.359], [0.731, 1.128, 15.235], [3.417, 6.452, 15.087], [9.048, 4.94, 23.323], [7.752, 4.33, 17.693], [9.049, 8.436, 23.318], [7.755, 6.686, 22.951], [3.749, 3.193, 21.372], [9.002, 6.689, 21.362], [6.607, 4.938, 23.38], [2.5, 3.184, 22.956], [7.756, 10.186, 22.948], [5.166, 1.437, 21.856], [9.005, 10.188, 21.362], [2.502, 10.184, 22.953], [9.072, 2.812, 17.98], [9.596, 1.578, 16.441], [-0.144, 4.904, 19.784], [6.302, 6.714, 19.038], [2.501, 6.684, 22.956], [5.167, 8.438, 21.855], [6.305, 1.599, 17.107], [7.815, 5.434, 19.347], [9.373, 5.551, 17.255], [2.123, 7.526, 16.403], [6.243, 3.192, 18.428], [9.681, 3.41, 15.215], [2.541, 8.632, 19.36], [3.549, 6.644, 12.577], [9.742, 10.43, 17.766], [8.767, 2.673, 12.698], [2.558, 8.679, 14.406], [4.836, 5.032, 16.109], [9.847, 4.895, 11.974], [5.755, 6.352, 12.434], [0.523, 2.628, 13.465], [3.061, 4.919, 13.615], [0.899, 9.874, 14.265], [6.565, 3.444, 15.878], [2.645, 1.691, 16.444], [5.117, 4.692, 13.828], [9.872, 9.546, 11.438], [6.618, 2.984, 13.654], [4.342, 10.139, 18.959]]}, "notes_on_the_results": {"known_limit": "Where our DFT code holds a lanthanide's 4f shell in the core, it uses pslibrary's PAW files with an added f projector. That projector was set by agreement with VASP, so a repeat in VASP isn't wholly independent. "}, "run_times": ["melt and quench of 2 cells with the learned potential PET-MAD, 64 runs (163 atoms): 2,876 to 5,284 s each on 4 vCPUs (AMD EPYC, Intel Xeon).", "r²SCAN relaxation in our DFT code, 128 runs (163 atoms): 132 to 1,214 s each on 16 vCPUs (AMD EPYC, Intel Xeon).", "HSE06 single point in our DFT code, 4 runs (163 atoms): 536 to 1,090 s each on 16 vCPUs (AMD EPYC, Intel Xeon)."]}